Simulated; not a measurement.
{"material": "amorphous Al₅₄Si₄₆ oxynitride with 14% N", "family": "amorphous high-κ oxides", "design": {"base": "Al", "second": "Si", "second_percent": 46, "third": null, "third_percent": 0, "fourth": null, "fourth_percent": 0, "nitrogen": 14}, "nominal_atomic_percent": {"Al": 20.64, "N": 8.65, "O": 53.14, "Si": 17.58}, "method": "One cell of this glass, which learned potentials quenched from the melt and DFT then relaxed. One cell's values scatter about the glass's. Springs kept the hot anions from pairing. So fast a quench leaves more disorder than a real glass has, and the composition may really crystallise or unmix. VASP then calculated the cells in r²SCAN+rVV10 at one k-point, without spin. A cell counts as relaxed if no force is over 0.15 eV/Å. A learned potential proposes how the ions follow a strain or a field, and directions in which it slides are pinned. That can leave one cell's modulus a fifth too high. The moduli are Voigt's averages, an upper bound. Neighbours are counted within 1.32 times the cation's usual distance to its three nearest anions, and their means are over the cations. The mean bond length averages each kind of bond's median. The formation energy is from the elements' crystals and molecules, whose runs had their own cutoff and k-meshes, with no correction. The electrons' responses are plain r²SCAN's. The spectrum is of independent electrons on a finer mesh, with the empty bands raised by HSE06's shift. Tauc's line is fitted where α is 30,000 to 200,000 per cm, and no gap is given where it ends well below the cells' lowest transitions. The index is at 633 nm, from ε∞ in a finite field, with that spectrum's dispersion.", "check_against_measurements": {"summary": "Against measurements on dense films and bulk glasses of oxides and oxynitrides, this method's mean error, and its root-mean-square error in a change, were: density 1% low and 5% (45 cases); Young's modulus 18% low and 21% (29 cases); index 1% high and 3% (34 cases); dielectric constant κ 3% low and 37% (76 cases); Tauc gap 13% low and 23% (31 cases, and 1 with no value). Over amorphous materials of all sorts, they were 1% high and 2% for 50 bond lengths, and 1% high and 13% for 53 coordination numbers. No formation energy or thermal conductivity was compared.", "properties": {"density": {"bar": "met", "least_change_taken_as_resolved": "12%"}, "Young's modulus": {"bar": "missed, with an error in a change of 21% (23% among films), against a bar of 11% and 64% for predicting no change", "least_change_taken_as_resolved": "26%"}, "refractive index": {"bar": "missed, with an error in a change of 4.1% among films, against a bar of 3.5% and 19% for predicting no change", "least_change_taken_as_resolved": "7%"}, "dielectric constant κ": {"bar": "missed, with an error in a change of 37% (45% among films), against a bar of 15% and 90% for predicting no change", "least_change_taken_as_resolved": "57%"}, "Tauc gap": {"bar": "missed, with an error in a change of 23%, against a bar of 9% and 39% for predicting no change", "least_change_taken_as_resolved": "26%"}, "mean bond length": {"bar": "missed, with an error in a change of 2.7% among films, against a bar of 2% and 22% for predicting no change", "least_change_taken_as_resolved": "4%"}, "mean coordination number": {"bar": "missed, with an error in a change of 13% (15% among films), against a bar of 10% and 69% for predicting no change", "least_change_taken_as_resolved": "17%"}}}, "atoms_in_the_cell": {"Al": 21, "N": 9, "O": 54, "Si": 18}, "density_g_per_cm3": 2.928, "youngs_modulus_gpa": 116.653, "mean_coordination": 4.231, "mean_bond_length_angstrom": 1.747, "formation_energy_ev_per_atom": -2.761, "static_dielectric_constant": 7.839, "refractive_index": 1.683, "tauc_gap_ev": 5.658, "bulk_modulus_gpa": 90.107, "shear_modulus_gpa": 45.418, "electronic_dielectric_constant": 2.786, "hse06_gap_between_levels_at_gamma_ev": 4.516, "failures": [], "structure_from_the_learned_potential": {"cubic_cell_side_angstrom": 10.537, "positions_angstrom": {"Al": [[6.473, 7.022, 9.249], [6.496, 9.835, 2.703], [0.345, 6.029, 3.987], [3.948, 3.404, 0.103], [3.446, 6.297, 10.124], [6.404, 4.894, 1.37], [8.508, 0.475, 0.592], [9.83, 9.884, 3.189], [5.834, 9.648, 0.097], [8.69, 3.05, 7.547], [5.971, 9.482, 7.731], [8.856, 5.27, 9.141], [6.82, 1.483, 4.44], [2.302, 3.916, 5.475], [0.351, 10.475, 8.86], [9.11, 5.964, 1.844], [4.021, 7.172, 7.613], [4.992, 5.57, 4.422], [1.813, 0.649, 4.623], [10.327, 8.624, 0.45], [3.435, 10.338, 6.846]], "N": [[2.757, 0.033, 3.185], [6.73, 5.666, 5.022], [9.702, 9.145, 5.085], [2.935, 3.966, 1.611], [5.736, 3.337, 0.642], [0.526, 9.246, 2.046], [4.11, 1.682, 10.114], [5.711, 0.047, 4.106], [9.358, 2.005, 1.023]], "O": [[6.468, 6.735, 7.522], [7.396, 5.765, 10.028], [8.324, 4.365, 1.608], [2.422, 0.11, 8.339], [4.168, 5.618, 6.755], [3.472, 0.909, 5.423], [1.222, 7.383, 4.524], [9.73, 3.254, 3.493], [2.45, 6.869, 8.47], [8.2, 0.778, 5.232], [4.384, 8.779, 7.013], [5.851, 8.531, 1.603], [4.737, 7.023, 9.209], [0.674, 4.692, 5.109], [4.705, 6.241, 1.014], [9.743, 2.752, 6.187], [7.418, 2.215, 2.959], [2.601, 3.62, 7.11], [6.016, 2.498, 5.586], [9.453, 7.176, 0.726], [5.208, 0.572, 7.41], [7.401, 8.203, 4.169], [0.478, 5.402, 2.352], [3.22, 8.343, 1.704], [0.487, 1.603, 9.411], [5.503, 0.381, 1.484], [4.665, 7.088, 3.601], [6.935, 0.725, 10.278], [8.174, 4.791, 7.421], [3.625, 4.622, 9.354], [10.303, 6.147, 8.819], [0.735, 8.613, 9.409], [3.473, 4.522, 4.333], [2.215, 10.41, 0.426], [7.328, 9.269, 6.669], [0.638, 3.9, 0.282], [6.699, 8.779, 9.303], [1.498, 2.479, 4.811], [4.257, 2.211, 3.299], [10.151, 0.206, 7.227], [9.532, 10.021, 10.146], [0.56, 7.781, 7.001], [5.145, 3.298, 7.825], [7.399, 1.973, 7.767], [1.795, 9.72, 5.778], [9.158, 6.302, 3.663], [8.261, 10.098, 2.221], [8.631, 7.007, 6.163], [0.006, 0.698, 4.339], [7.184, 6.342, 2.271], [5.397, 4.557, 2.944], [9.284, 3.514, 9.192], [1.939, 6.2, 0.415], [4.397, 9.654, 9.679]], "Si": [[3.9, 4.292, 7.745], [5.932, 2.057, 7.126], [1.542, 4.87, 1.208], [10.274, 2.678, 10.291], [0.752, 8.471, 5.594], [8.187, 8.479, 5.622], [8.68, 2.902, 2.28], [0.86, 7.26, 8.489], [9.607, 0.294, 5.731], [3.991, 3.715, 2.89], [7.432, 5.953, 6.53], [7.521, 6.586, 3.829], [3.266, 0.269, 9.789], [4.187, 0.677, 3.871], [2.189, 9.644, 1.897], [4.571, 7.515, 2.051], [5.656, 1.676, 0.406], [10.517, 3.156, 4.858]]}}, "structure_relaxed_by_dft": {"cubic_cell_side_angstrom": 10.536, "positions_angstrom": {"Al": [[6.462, 7.013, 9.247], [6.507, 9.811, 2.723], [0.346, 6.037, 3.989], [3.941, 3.395, 0.1], [3.443, 6.293, 10.12], [6.408, 4.906, 1.35], [8.51, 0.475, 0.597], [9.833, 9.886, 3.192], [5.845, 9.643, 0.099], [8.698, 3.044, 7.544], [5.958, 9.491, 7.742], [8.844, 5.259, 9.135], [6.82, 1.487, 4.44], [2.307, 3.921, 5.473], [0.359, 10.479, 8.861], [9.111, 5.969, 1.843], [4.007, 7.173, 7.61], [4.999, 5.564, 4.412], [1.818, 0.655, 4.623], [10.331, 8.631, 0.451], [3.426, 10.34, 6.843]], "N": [[2.767, 0.041, 3.182], [6.734, 5.66, 5.01], [9.695, 9.149, 5.094], [2.928, 3.953, 1.609], [5.729, 3.339, 0.641], [0.528, 9.243, 2.053], [4.109, 1.674, 10.119], [5.716, 0.048, 4.112], [9.367, 2.006, 1.03]], "O": [[6.463, 6.719, 7.525], [7.379, 5.75, 10.03], [8.327, 4.37, 1.608], [2.415, 0.105, 8.34], [4.148, 5.611, 6.762], [3.473, 0.911, 5.425], [1.224, 7.394, 4.528], [9.732, 3.262, 3.493], [2.438, 6.861, 8.469], [8.201, 0.788, 5.228], [4.372, 8.783, 7.019], [5.857, 8.526, 1.604], [4.727, 7.021, 9.202], [0.679, 4.695, 5.108], [4.715, 6.238, 1.004], [9.754, 2.746, 6.188], [7.413, 2.229, 2.964], [2.601, 3.592, 7.109], [6.021, 2.502, 5.591], [9.452, 7.186, 0.726], [5.2, 0.581, 7.418], [7.397, 8.218, 4.155], [0.479, 5.405, 2.359], [3.227, 8.347, 1.702], [0.5, 1.607, 9.418], [5.51, 0.367, 1.484], [4.668, 7.086, 3.596], [6.941, 0.724, 10.28], [8.179, 4.78, 7.412], [3.61, 4.616, 9.358], [10.291, 6.137, 8.82], [0.734, 8.611, 9.41], [3.481, 4.517, 4.33], [2.213, 10.391, 0.421], [7.309, 9.274, 6.671], [0.628, 3.921, 0.275], [6.701, 8.769, 9.301], [1.505, 2.482, 4.802], [4.28, 2.214, 3.298], [10.15, 0.208, 7.233], [9.541, 10.03, 10.149], [0.552, 7.779, 7.004], [5.153, 3.302, 7.833], [7.407, 1.964, 7.771], [1.789, 9.73, 5.781], [9.161, 6.312, 3.661], [8.266, 10.103, 2.231], [8.619, 7.011, 6.161], [0.012, 0.694, 4.335], [7.19, 6.346, 2.263], [5.399, 4.568, 2.925], [9.281, 3.508, 9.191], [1.945, 6.208, 0.426], [4.411, 9.658, 9.671]], "Si": [[3.893, 4.281, 7.751], [5.937, 2.056, 7.132], [1.543, 4.872, 1.211], [10.275, 2.685, 10.291], [0.744, 8.479, 5.601], [8.177, 8.488, 5.624], [8.68, 2.907, 2.279], [0.847, 7.255, 8.493], [9.607, 0.301, 5.735], [3.999, 3.714, 2.88], [7.427, 5.944, 6.522], [7.52, 6.591, 3.824], [3.265, 0.263, 9.787], [4.195, 0.68, 3.871], [2.186, 9.644, 1.903], [4.572, 7.512, 2.045], [5.654, 1.676, 0.414], [10.521, 3.157, 4.854]]}}, "run_times": ["melt and quench on the learned potential PET-MAD-S 1.6 (with VASP's single points, to correct its pressure), 6 runs (97 to 102 atoms): 3,414 to 7,618 s each on 4 vCPUs (AMD EPYC, Intel Xeon).", "r²SCAN+rVV10 relaxation in VASP, 6 runs (97 to 102 atoms): 201 to 536 s each on 16 vCPUs (AMD EPYC, Intel Xeon).", "r²SCAN response to a field in VASP, 4 runs (97 to 102 atoms): 532 to 1,075 s each on 16 vCPUs (AMD EPYC, Intel Xeon).", "r²SCAN+rVV10 force constants in VASP, 4 runs (97 to 102 atoms): 427 to 621 s each on 16 vCPUs (AMD EPYC, Intel Xeon).", "r²SCAN+rVV10 elastic constants in VASP, 6 runs (97 to 102 atoms): 605 to 947 s each on 16 vCPUs (AMD EPYC, Intel Xeon).", "HSE06 levels in VASP, 4 runs (97 to 102 atoms): 84 to 169 s each on 16 vCPUs (AMD EPYC).", "r²SCAN optical spectrum in VASP, 4 runs (97 to 102 atoms): 330 to 715 s each on 16 vCPUs (AMD EPYC, Intel Xeon)."]}